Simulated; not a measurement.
{"material": "amorphous Si₄₃Se₅₇", "family": "selector and phase-change alloys", "design": {"base": "Se", "second": "Si", "second_percent": 43, "third": null, "third_percent": 0, "fourth": null, "fourth_percent": 0}, "nominal_atomic_percent": {"Se": 57.0, "Si": 43.0}, "method": "One cell of this glass, which learned potentials quenched from the melt and DFT then relaxed. One cell's values scatter about the glass's. The melts were cooled under a load, which was chosen to bring six trial glasses near their measured densities. So fast a quench leaves more disorder than a real glass has, and the composition may really crystallise or unmix. VASP then calculated the cells in r²SCAN+rVV10 at one k-point, without spin. A cell counts as relaxed if no force is over 0.15 eV/Å. A learned potential proposes how the ions follow a strain or a field, and directions in which it slides are pinned. That can leave one cell's modulus a fifth too high. The moduli are Voigt's averages, an upper bound. Neighbours are counted within 0.4 Å of the sum of their covalent radii but not across four-membered rings, and their means are over the atoms. The mean bond length averages each kind of bond's median. The formation energy is from the elements' crystals and molecules, whose runs had their own cutoff and k-meshes, with no correction. The electrons' responses are plain r²SCAN's. The spectrum is of independent electrons on a finer mesh, with the empty bands raised by HSE06's shift. Tauc's line is fitted where α is 100,000 to 400,000 per cm. The index is at 1550 nm, from that spectrum alone. The index leaves out the defects' absorption, below the Tauc gap or under 0.25 eV in r²SCAN. A nearly gapless cell's index can be a fifth from the others'.", "check_against_measurements": {"summary": "Against measurements on chalcogenide films and glasses, this method's mean error, and its root-mean-square error in a change, were: density 3% low and 4% (32 cases, and 1 with no value); Young's modulus 14% low and 20% (32 cases); index 7% high and 11% (18 cases); dielectric constant κ 4% high and 24% (8 cases, and 2 with no value); Tauc gap 22% low and 29% (27 cases). Over amorphous materials of all sorts, they were 1% high and 2% for 50 bond lengths, and 1% high and 13% for 53 coordination numbers. Between like materials the Tauc gap did no better than predicting no change. There were too few cases to judge dielectric constant κ. No formation energy or thermal conductivity was compared.", "properties": {"density": {"bar": "met", "least_change_taken_as_resolved": "10%"}, "Young's modulus": {"bar": "missed, with an error in a change of 20%, against a bar of 13% and 44% for predicting no change", "least_change_taken_as_resolved": "22%"}, "refractive index": {"bar": "missed, with an error in a change of 11%, against a bar of 3.5% and 22% for predicting no change", "least_change_taken_as_resolved": "13%"}, "mean bond length": {"bar": "missed, with an error in a change of 2.7% among films, against a bar of 2% and 22% for predicting no change", "least_change_taken_as_resolved": "4%"}, "mean coordination number": {"bar": "missed, with an error in a change of 13% (15% among films), against a bar of 10% and 69% for predicting no change", "least_change_taken_as_resolved": "17%"}}, "failed": {"Tauc gap, between like materials": "an error in a change of 29%, against a bar of 9% and 24% for predicting no change"}}, "atoms_in_the_cell": {"Se": 57, "Si": 43}, "density_g_per_cm3": 3.158, "youngs_modulus_gpa": 24.243, "mean_coordination": 2.88, "mean_bond_length_angstrom": 2.308, "formation_energy_ev_per_atom": -0.294, "refractive_index": 2.293, "tauc_gap_ev": 2.242, "bulk_modulus_gpa": 16.759, "shear_modulus_gpa": 9.628, "electronic_dielectric_constant": 5.194, "hse06_gap_between_levels_at_gamma_ev": 1.502, "failures": ["It gave no ions' response. The learned potential, which proposes the ions' moves, kept sliding into other minima."], "structure_from_the_learned_potential": {"cubic_cell_side_angstrom": 14.376, "positions_angstrom": {"Se": [[11.313, 4.594, 13.417], [1.772, 12.599, 10.426], [11.214, 9.983, 6.615], [13.243, 14.133, 12.709], [10.401, 12.865, 4.298], [3.473, 2.429, 6.311], [4.073, 4.955, 3.761], [5.76, 10.273, 7.779], [11.258, 7.96, 3.522], [13.692, 10.239, 13.021], [8.19, 5.068, 4.954], [13.386, 8.805, 9.362], [10.192, 11.885, 13.376], [4.817, 7.237, 6.227], [8.243, 8.733, 5.333], [0.243, 11.547, 6.818], [0.77, 0.594, 8.049], [5.561, 11.53, 1.474], [7.759, 1.543, 7.977], [12.843, 2.628, 10.248], [7.59, 2.199, 12.425], [6.199, 3.959, 9.458], [3.7, 13.623, 3.789], [2.19, 9.71, 0.961], [6.847, 11.88, 4.864], [7.287, 9.355, 13.345], [14.065, 6.946, 14.124], [4.808, 7.437, 9.902], [3.354, 4.759, 11.619], [11.963, 1.704, 3.884], [1.171, 1.553, 3.655], [9.827, 14.06, 10.74], [1.941, 13.644, 0.602], [0.253, 5.347, 5.44], [9.036, 12.432, 7.84], [7.099, 5.782, 12.351], [6.161, 7.685, 2.417], [14.11, 10.444, 3.708], [10.578, 8.137, 13.948], [12.505, 12.335, 9.452], [2.637, 8.578, 12.023], [6.463, 1.605, 4.42], [7.978, 7.076, 8.356], [1.164, 5.97, 9.233], [12.936, 12.891, 1.663], [4.562, 13.602, 7.214], [2.435, 9.384, 8.532], [8.71, 9.984, 2.17], [8.517, 1.175, 1.65], [9.814, 4.36, 10.045], [4.236, 2.06, 1.299], [11.371, 1.061, 7.394], [0.819, 3.018, 13.106], [3.194, 10.413, 5.028], [3.511, 1.563, 10.077], [3.655, 5.609, 0.335], [11.142, 6.188, 6.582]], "Si": [[11.734, 3.863, 3.03], [12.907, 10.588, 8.014], [14.157, 0.041, 0.447], [14.012, 2.39, 0.605], [13.143, 8.768, 2.491], [3.223, 0.894, 7.927], [10.384, 2.07, 5.565], [9.727, 1.439, 12.278], [7.448, 12.024, 2.688], [3.932, 9.25, 6.829], [6.587, 9.519, 1.142], [9.291, 10.004, 14.248], [6.677, 8.361, 6.978], [3.153, 3.983, 1.873], [10.381, 4.37, 4.965], [12.653, 8.908, 0.171], [11.72, 3.031, 0.712], [2.725, 0.645, 2.278], [12.2, 8.149, 5.613], [9.524, 0.228, 8.532], [5.388, 5.498, 10.894], [2.16, 7.976, 2.499], [0.134, 6.9, 2.101], [1.506, 0.515, 10.329], [4.611, 0.637, 5.372], [11.057, 3.218, 11.589], [8.88, 6.773, 6.296], [0.252, 12.741, 8.731], [9.248, 13.501, 2.392], [8.622, 13.115, 5.709], [1.433, 9.031, 4.429], [2.787, 6.718, 10.647], [0.151, 7.615, 5.866], [10.343, 1.118, 0.182], [10.883, 13.281, 0.753], [13.876, 4.947, 3.251], [1.044, 8.831, 13.579], [0.905, 3.374, 2.292], [7.8, 4.011, 11.078], [8.221, 1.043, 5.782], [0.719, 7.919, 8.14], [4.067, 6.698, 2.286], [14.232, 1.547, 11.685]]}}, "structure_relaxed_by_dft": {"cubic_cell_side_angstrom": 14.425, "positions_angstrom": {"Se": [[11.331, 4.509, 13.431], [1.839, 12.868, 10.294], [11.658, 10.391, 6.131], [13.322, 14.14, 12.699], [10.328, 12.969, 4.174], [3.576, 2.494, 6.256], [4.002, 4.891, 3.938], [5.805, 10.401, 7.759], [11.423, 7.727, 3.731], [13.662, 10.253, 13.509], [8.551, 5.134, 5.714], [13.613, 9.157, 9.11], [9.843, 11.897, 13.373], [5.084, 7.187, 6.486], [8.483, 8.828, 5.651], [0.628, 11.84, 6.614], [0.773, 0.857, 7.996], [5.566, 11.36, 1.549], [7.691, 1.477, 7.993], [12.836, 2.647, 10.267], [7.54, 2.091, 12.202], [6.104, 4.191, 9.438], [3.498, 13.545, 4.004], [2.504, 9.213, 0.655], [6.836, 11.895, 4.868], [7.437, 9.169, 13.579], [14.375, 6.502, 14.062], [4.837, 7.758, 10.271], [3.255, 5.053, 11.727], [11.885, 1.624, 3.777], [0.987, 1.527, 3.734], [9.957, 14.077, 10.681], [1.788, 13.477, 0.829], [0.21, 5.354, 5.341], [9.157, 12.447, 7.793], [7.09, 5.7, 12.456], [6.163, 7.612, 2.623], [14.358, 10.399, 3.442], [10.725, 7.951, 14.172], [12.683, 12.595, 9.089], [1.652, 8.827, 11.579], [6.454, 1.453, 4.376], [8.102, 7.406, 8.785], [1.417, 6.094, 9.029], [12.781, 12.922, 1.573], [4.492, 13.714, 7.336], [2.542, 9.508, 8.396], [8.745, 9.913, 2.338], [8.429, 1.121, 1.488], [9.777, 4.374, 10.024], [4.122, 1.863, 1.522], [11.285, 1.165, 7.317], [0.844, 2.916, 13.187], [3.409, 10.153, 4.837], [3.437, 1.874, 10.055], [3.882, 5.298, 0.476], [11.456, 6.874, 7.379]], "Si": [[11.566, 3.843, 2.998], [13.222, 10.872, 7.659], [14.136, 14.394, 0.442], [14.008, 2.322, 0.607], [13.135, 8.695, 2.463], [3.23, 1.064, 7.935], [10.276, 2.104, 5.388], [9.705, 1.401, 12.17], [7.463, 11.918, 2.679], [4.103, 9.213, 6.79], [6.695, 9.362, 1.23], [9.655, 9.899, 0.103], [6.865, 8.466, 7.209], [3.127, 3.847, 2.059], [10.688, 4.375, 5.2], [12.049, 9.669, 0.654], [11.691, 2.92, 0.688], [2.555, 0.496, 2.457], [12.346, 8.22, 5.756], [9.542, 0.227, 8.473], [5.345, 5.683, 11.002], [2.16, 7.757, 2.381], [0.062, 6.819, 1.918], [1.474, 0.722, 10.269], [4.589, 0.579, 5.399], [11.011, 3.228, 11.573], [9.248, 6.994, 6.814], [0.41, 12.999, 8.515], [9.141, 13.497, 2.263], [8.612, 13.121, 5.687], [1.523, 8.945, 4.265], [2.726, 7.004, 10.701], [0.218, 7.629, 5.75], [10.286, 1.063, 0.045], [10.74, 13.256, 0.588], [13.762, 4.953, 3.188], [0.789, 8.581, 13.668], [0.815, 3.351, 2.336], [7.74, 4.038, 11.026], [8.199, 0.995, 5.79], [0.848, 8.032, 7.987], [4.13, 6.551, 2.364], [14.223, 1.569, 11.711]]}}, "run_times": ["melt and quench on a learned NEP in LAMMPS, and an anneal on PET-MAD-S 1.6, 6 runs (100 atoms): 705 to 1,610 s each on 4 vCPUs (AMD EPYC, Intel Xeon).", "r²SCAN+rVV10 relaxation in VASP, 6 runs (100 atoms): 962 to 4,978 s each on 16 vCPUs (AMD EPYC, Intel Xeon).", "r²SCAN response to a field in VASP, 4 runs (100 atoms): 1,030 to 2,375 s each on 16 vCPUs (AMD EPYC).", "r²SCAN+rVV10 force constants in VASP, with no result, 2 runs: 266 to 444 s each on 16 vCPUs (AMD EPYC).", "r²SCAN+rVV10 elastic constants in VASP, 6 runs (100 atoms): 718 to 2,112 s each on 16 vCPUs (AMD EPYC, Intel Xeon).", "HSE06 levels in VASP, 4 runs (100 atoms): 116 to 367 s each on 16 vCPUs (AMD EPYC, Intel Xeon).", "r²SCAN optical spectrum in VASP, 4 runs (100 atoms): 440 to 597 s each on 16 vCPUs (AMD EPYC).", "r²SCAN+rVV10 force constants in VASP, 2 runs (100 atoms): 423 to 638 s each on 16 vCPUs (AMD EPYC, Intel Xeon)."]}